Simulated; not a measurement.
{"formula": "TaVCo2Sn2", "space_group": "Pm", "property": "spin–orbit splittings at the band edges", "method": {"name": "r²SCAN with spin–orbit coupling", "program": "dft", "known_error": "In our tests on 11 semiconductors with no atom heavier than tellurium, r²SCAN's split-off energies were typically 5% under the measured ones (in Carrier and Wei, arXiv:cond-mat/0403409), while its gaps are usually too narrow, and its spin splittings have had only one test against measurement (Sakano et al., arXiv:1205.3005)."}, "notes": ["The bands, and so the gap, were made self-consistent with spin–orbit coupling, with no atom moved.", "Coordinates of k are in the reciprocal axes of the conventional cell.", "The remaining notes are on the crystal's structure and ground state.", "r²SCAN puts the magnetic metals Cr, Fe and Co too low in energy beside many of their compounds, so one that has been made can seem unstable, most of all where that element is among its competing phases.", "In an intermetallic compound, boride, carbide or silicide of a transition metal, the gap in r²SCAN can be too wide as well as too narrow."], "values": {"r²SCAN_gap_without_the_coupling_eV": 0.93, "r²SCAN_gap_with_the_coupling_eV": 0.93, "valence_top_at": "zone-boundary point k = (0, 0.5, 0)", "conduction_bottom_at": "zone-boundary point k = (0, 0.5, 0.5)", "valence_spin_splitting_meV": 0, "valence_spin_splitting_coefficient_α_eV_Å": 0.05, "conduction_spin_splitting_meV": 0, "conduction_spin_splitting_coefficient_α_eV_Å": "under 0.05"}, "structure": {"cell": {"a": 8.264, "b": 4.138, "c": 12.399, "beta": 109.48}, "sites": [["Ta", "1a", 0, 0, 0], ["Ta", "1a", 0.2499, 0, 0.4986], ["Ta", "1a", 0.5015, 0, 0.0013], ["Ta", "1b", 0.1244, 0.5, 0.7484], ["V", "1a", 0.7506, 0, 0.5003], ["V", "1b", 0.3761, 0.5, 0.2515], ["V", "1b", 0.6264, 0.5, 0.7505], ["V", "1b", 0.8757, 0.5, 0.25], ["Co", "1a", 0.0584, 0, 0.6222], ["Co", "1a", 0.3155, 0, 0.1282], ["Co", "1a", 0.565, 0, 0.6241], ["Co", "1a", 0.8138, 0, 0.1286], ["Co", "1b", 0.1881, 0.5, 0.3726], ["Co", "1b", 0.4403, 0.5, 0.8738], ["Co", "1b", 0.6861, 0.5, 0.3746], ["Co", "1b", 0.9342, 0.5, 0.8737], ["Sn", "1a", 0.1256, 0, 0.2498], ["Sn", "1a", 0.3798, 0, 0.7487], ["Sn", "1a", 0.6273, 0, 0.2542], ["Sn", "1a", 0.8697, 0, 0.7475], ["Sn", "1b", 0.2518, 0.5, 0.0027], ["Sn", "1b", 0.5053, 0.5, 0.5003], ["Sn", "1b", 0.7513, 0.5, 0.002], ["Sn", "1b", 0.9936, 0.5, 0.4955]], "relaxed_in": "r²SCAN", "starting_structure": "a calculated one from the Open Quantum Materials Database"}, "ground_state": {"method": "r²SCAN", "program": "dft", "energy_above_hull_meV_per_atom": 15, "magnetic_order": "none"}, "notes_on_the_results": {"notes": ["Without the coupling, neither edge is a threefold level that lies clear of the other bands, so no split-off energy is given.", "Spins at the valence edge: the band's two branches lie within 1 meV of each other. Near the zone-boundary point k = (0, 0.5, 0) they part by 2αk, with a linear coefficient α of 0.05 eV Å along [1 0 0], under 0.05 along [0 1 0], and next to nothing at right angles to both. The spins circle round the point at right angles to k, in Rashba's pattern. Their component along any one axis makes up at most 66% of their squared length, with each direction of k weighted by its splitting squared. Rashba's pattern makes up 97% of the spins' squared length, with the same weights.", "Spins at the conduction edge: the band's two branches lie within 1 meV of each other. Near the zone-boundary point k = (0, 0.5, 0.5) they have no splitting that is linear in k, or one with a coefficient under 0.05 eV Å. The fit gives about 0.011, which is too small to be resolved here."]}, "run_times": {"this_property": ["r²SCAN+SOC single point with band energies (24 atoms, 24 k-points, with a search for the band edges over many further k-points): 4.0 min on 16 vCPUs (AMD EPYC)."]}}